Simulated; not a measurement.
{"formula": "C5H4CdN10", "space_group": "P-1", "property": "band gap", "method": {"name": "HSE06, without phonons or spin–orbit coupling, but for the values that name the coupling", "program": "dft", "known_error": "In our tests on 150 semiconductors to which it gave 1 to 4 eV, HSE06 missed the measured gap by 0.3 eV on average, and was up to about 1 eV too narrow in ionic ones."}, "notes": ["Coordinates of k are in the reciprocal axes of the conventional cell.", "The remaining notes are on the crystal's structure and ground state.", "r²SCAN makes azides too stable beside N₂. So an azide can seem stable though the real one would release energy by giving off N₂."], "caution": "The crystal's structure or ground state is in some doubt; see the notes after the results.", "values": {"band_gap_eV": 3.62, "gap_type": "direct", "valence_top_at": "zone-boundary point k = (0, 0.5, 0)", "conduction_bottom_at": "zone-boundary point k = (0, 0.5, 0)", "least_direct_gap_eV": 3.62, "band_gap_with_spin_orbit_eV": 3.62}, "structure": {"cell": {"a": 3.58, "b": 11.206, "c": 11.719, "alpha": 73.2, "beta": 80.84, "gamma": 88.84}, "sites": [["Cd", "2i", 0.1639, -0.0034, 0.1381], ["C", "2i", 0.1098, 0.3712, 0.3778], ["C", "2i", 0.0908, 0.2305, 0.2599], ["C", "2i", 0.017, 0.5407, 0.7145], ["C", "2i", 0.0865, 0.5732, 0.8168], ["C", "2i", 0.291, 0.0703, 0.3788], ["N", "2i", 0.0373, 0.6863, 0.8301], ["N", "2i", 0.1641, 0.2566, 0.3625], ["N", "2i", 0.1717, 0.1108, 0.271], ["N", "2i", 0.2922, 0.154, 0.4389], ["N", "2i", 0.2693, 0.8928, 0.9829], ["N", "2i", 0.316, 0.7823, 0.027], ["N", "2i", 0.3743, 0.1277, 0.7696], ["N", "2i", 0.3693, 0.6798, 0.0703], ["N", "2i", 0.4525, 0.2259, 0.6944], ["N", "2i", 0.5345, 0.3198, 0.6224], ["H", "2i", 0.1756, 0.3839, 0.4605], ["H", "2i", 0.0639, 0.4472, 0.708], ["H", "2i", 0.1893, 0.5035, 0.8896], ["H", "2i", 0.3828, 0.9762, 0.4142]], "relaxed_in": "r²SCAN+rVV10", "starting_structure": "a measured one from the Crystallography Open Database"}, "ground_state": {"method": "r²SCAN+rVV10", "program": "dft", "energy_above_hull_meV_per_atom": 318, "band_gap_eV": 2.74, "magnetic_order": "none"}, "notes_on_the_results": {"notes": ["The conduction bands are as low at the zone-boundary point k = (0, 0, 0.5), to within 0.01 eV.", "Spin–orbit coupling doesn't change the gap in r²SCAN on this structure, and so is taken not to change HSE06's.", "The remaining notes are on the crystal's structure and ground state.", "The crystal's relaxation moved far from the starting structure.", "Its volume ends 6% smaller than in the measured structure from which it began. The calculation leaves out thermal and zero-point expansion."]}, "run_times": {"this_property": ["HSE06 single point with band energies (40 atoms, 24 k-points, bands at 5 k-points): 45 s on 32 vCPUs (AMD EPYC).", "r²SCAN single point, 2 runs (40 atoms): 7 s (24 k-points) and 17 s (96 k-points) on 16 vCPUs (AMD EPYC).", "r²SCAN single point with band energies, 2 runs (40 atoms, 24 k-points): 14 s (bands at 59 k-points) and 19 s (bands at 113 k-points) on 16 vCPUs (AMD EPYC).", "r²SCAN+SOC single point with band energies (40 atoms, 24 k-points, with a search for the band edges over many further k-points): 34 s on 16 vCPUs (AMD EPYC).", "Together these used 48 vCPU-minutes.", "Of these, the runs added for a study of the band edges with spin–orbit coupling (methods run: r²SCAN, r²SCAN+SOC) used 24 vCPU-minutes.", "A calculation may also rest on runs that weren't added for it."]}}